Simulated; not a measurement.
{"formula": "UO3", "space_group": "P2_1/m", "property": "a structure, formation energy and energy above competing phases from up to four learned potentials", "method": {"name": "a look by learned potentials, starting from the crystal as relaxed in r²SCAN", "program": "UPET 0.3.1; MACE 0.3.16; ASE 3.30", "run_in": "the learned potential PET-OMATPES", "as_run": ["Learned potentials relaxed the crystal again, with its symmetry kept, so the structure and all values here come from their relaxations and not from DFT's. They give no moments and no gap. This is PET-OMATPES's structure."], "in_general": "Up to four learned potentials, and not DFT, relax the crystal, its elements and its likeliest competing phases: PET-MAD 1.6 and PET-OMATPES, which learned r²SCAN, and PET-OMat and MACE-MPA-0, which learned PBE. The first that suits it gives the values. None has dispersion or tells magnetic orders apart. For nine in ten dense, nonmagnetic crystals, volume was within 1% of r²SCAN's, and energy above competing phases within 25 meV per atom. ASE relaxes each structure, and our own scripts compare their energies. A gas is taken as a solid, with a fixed correction to r²SCAN's gas in the potentials that learned that functional."}, "notes": ["potential | learned from | space group | volume (Å³ per atom) | formation energy (eV per atom) | height above the lowest mixture (meV per atom) | height above the formula's lowest other listed structure (meV per atom)", "PET-MAD is left out, since it didn't learn U soundly.", "Fixed settings of the potentials' relaxations of a crystal and its competing phases, unless a run says otherwise: BFGS moves the atoms and the cell together, in steps of up to 0.15 Å, until the forces are under 0.003 eV/Å or ten energies in a row lie within 0.04 meV per atom. It stops after 300 steps, or fewer in a cell of over 20 atoms, and has then settled only if its energy moved by under 2 meV per atom in the last fifth of those steps."], "structure": {"cell": {"a": 4.096, "b": 14.181, "c": 10.64, "beta": 92.75}, "sites": [["U", "2a", 0, 0, 0], ["U", "2e", 0.0629, 0.25, 0.3117], ["U", "2e", 0.2139, 0.25, 0.8076], ["U", "4f", 0.4444, 0.5196, 0.694], ["O", "2d", 0.5, 0, 0.5], ["O", "2e", 0.0425, 0.25, 0.1453], ["O", "2e", 0.0938, 0.25, 0.477], ["O", "2e", 0.5349, 0.25, 0.9247], ["O", "2e", 0.8563, 0.25, 0.7071], ["O", "4f", 0.0009, 0.1157, 0.9275], ["O", "4f", 0.0512, 0.0494, 0.2687], ["O", "4f", 0.3821, 0.1154, 0.7137], ["O", "4f", 0.4394, 0.6605, 0.6767], ["O", "4f", 0.4738, 0.5289, 0.8928]], "relaxed_in": "r²SCAN", "starting_structure": "a calculated one from the Materials Project"}, "values": {"volume_in_a_learned_potential_at_its_own_relaxed_structure_in_Å³_per_atom": 15.3, "formation_energy_in_a_learned_potential_at_its_own_relaxed_structures_in_eV_per_atom": -3.172, "energy_above_competing_phases_in_a_learned_potential_at_its_own_relaxed_structures_in_meV_per_atom": 94}, "notes_on_the_results": {"notes": ["Learned potentials relaxed the crystal again, with its symmetry kept, so the structure and all values here come from their relaxations and not from DFT's. They give no moments and no gap. This is PET-OMATPES's structure.", "Relaxed UO₃: space group P2_1/m, 40 atoms in the primitive cell, 15.30 Å³ per atom, 7.76 g/cm³", "{\"group\": \"P2_1/m\", \"cell\": {\"a\": 4.078, \"b\": 14.167, \"c\": 10.609, \"beta\": 93.28}, \"sites\": [[\"U\", \"2a\", 0, 0, 0], [\"U\", \"2e\", 0.0709, 0.25, 0.3127], [\"U\", \"2e\", 0.204, 0.25, 0.8075], [\"U\", \"4f\", 0.4374, 0.5192, 0.6935], [\"O\", \"2d\", 0.5, 0, 0.5], [\"O\", \"2e\", 0.0458, 0.25, 0.1442], [\"O\", \"2e\", 0.1069, 0.25, 0.4803], [\"O\", \"2e\", 0.5308, 0.25, 0.927], [\"O\", \"2e\", 0.8373, 0.25, 0.706], [\"O\", \"4f\", -0.0025, 0.1165, 0.9256], [\"O\", \"4f\", 0.0576, 0.0489, 0.2668], [\"O\", \"4f\", 0.3678, 0.1153, 0.7125], [\"O\", \"4f\", 0.4311, 0.6606, 0.6754], [\"O\", \"4f\", 0.4689, 0.5298, 0.893]]}", "Neighbours: U1 and U2 have 8 O (2 at 1.78 to 1.83, 4 at 2.32 to 2.42 and 2 at 2.89 to 2.91 Å, the nearest two 179 to 180° apart). U3 has 7 O (2 at 1.79, 4 at 2.28 to 2.44 and 1 at 2.85 Å, the nearest two 172° apart) [1 more O at 3.09 Å]. U4 has 6 O at 1.94 to 2.13 Å [UO₆ octahedron, angles 78 to 113°]. O1 has 2 U at 2.10 Å (180° apart). O2, O3 and O4 have 1 U at 1.78 to 1.79 Å. O5 has 2 U at 1.79 and 2.85 Å (121° apart). O6 and O8 have 2 U (1 at 1.83 to 1.94 and 1 at 2.28 to 2.44 Å) (157 to 158° apart). O7 has 4 U (2 at 2.12 to 2.13 and 2 at 2.89 to 2.91 Å, the nearest two 147° apart). O9 has 3 U (1 at 2.01, 1 at 2.39 and 1 at 2.42 Å). O10 has 3 U (1 at 2.12, 1 at 2.32 and 1 at 2.42 Å). The shortest U–U distance is 3.81 Å.", "PET-OMATPES | r²SCAN | P2_1/m | 15.30 | −3.172 | 8 | 94", "PET-OMat | PBE | P2_1/m | 15.95 | −2.996 | −45 | 128", "MACE-MPA-0 | PBE | P2_1/m | 15.94 | −2.884 | −16 | 138", "Each potential's energies are on its own scale. It relaxed the elements too, and the listed phases that were likeliest to compete: 6 compounds of other formulas and 4 other structures of this formula. In PET-OMATPES the energy above these competing phases is 94 meV per atom, which is the height above the lowest other listed structure.", "In PET-OMATPES, the lowest mixture is 92% U₃O₈ (from the Materials Project, space group Cmmm) and 8% elemental O (based on a solid in space group C2/m), by atoms. In PET-OMat, it is 92% U₃O₈ (space group Cmcm) and 8% elemental O (based on a solid in space group C2/m), by atoms. In MACE-MPA-0, it is 92% U₃O₈ (from the Materials Project, space group P-62m) and 8% elemental O (based on a solid in space group Cmmm, relaxed from C2/m), by atoms. In each potential, the formula's lowest other listed structure is UO₃ (from our own calculations, space group I4/mmm).", "Relaxing the crystal took 46 steps in PET-OMATPES (from PET-OMat's result), 49 steps in PET-OMat and 31 steps in MACE-MPA-0."]}, "run_times": {"this_calculation": ["The learned potentials MACE-MPA-0, PET-OMat and PET-OMATPES, relaxation in each, 13 runs: from 19 s (4 atoms) to 1.8 min (40 atoms) on 4 vCPUs (AMD EPYC), summing to 9.8 min.", "The learned potentials MACE-MPA-0, PET-MAD, PET-OMat and PET-OMATPES, relaxation in each (8 atoms): 48 s on 4 vCPUs (AMD EPYC).", "Together these used 42 vCPU-minutes."]}}